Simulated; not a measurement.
{"formula": "Y2Pt8P", "space_group": "Amm2", "property": "plasma frequency and Fermi velocity", "method": {"name": "r²SCAN", "program": "The DFT code and BoltzTraP2 26.3.1", "known_error": "In our tests on 28 metals, its plasma frequencies missed the measured ones by 13% in the median and were mostly too high, most of all in the magnets Fe and FeSn, at 1.7 and 2.6 times the measured."}, "notes": ["BoltzTraP2 interpolated the bands from 456 irreducible k-points. The sums over the Fermi surface are at 300 K, without spin–orbit coupling. The plasma frequency is Drude's, unscreened. All electrons are taken to have one mean free path λ, which isn't calculated. Correlations that make electrons heavier are left out."], "structure": {"cell": {"a": 4.261, "b": 17.185, "c": 5.373}, "sites": [["Y", "4d", 0, 0.1254, 0], ["Pt", "2a", 0, 0, 0.476], ["Pt", "2b", 0.5, 0, 0.8527], ["Pt", "4d", 0, 0.2007, 0.5043], ["Pt", "4e", 0.5, 0.1094, 0.4863], ["Pt", "4e", 0.5, 0.2437, 0.7692], ["P", "2b", 0.5, 0, 0.2575]], "relaxed_in": "r²SCAN", "starting_structure": "a calculated one, made by putting other elements into a structure from the Materials Project or the Crystallography Open Database and relaxing it with the learned potential PET-OMat"}, "values": {"plasma_frequency_eV": 3.65, "rms_fermi_velocity_1e5_m_per_s": 4.92, "resistivity_times_mean_free_path_1e-16_ohm_m2": 19.3, "lowest_plasma_frequency_eV": 3.26, "highest_plasma_frequency_eV": 4.12, "resistivity_times_mean_free_path_along_best_axis_1e-16_ohm_m2": 14.6, "resistivity_times_mean_free_path_along_worst_axis_1e-16_ohm_m2": 24.3}, "ground_state": {"method": "r²SCAN", "program": "dft", "energy_above_hull_meV_per_atom": 0, "magnetic_order": "none"}, "notes_on_the_results": {"notes": ["The plasma frequency is 4.12 eV along a, 3.50 along c and 3.26 along b, with a root mean square of 3.65. On their own k-mesh, these sums have 0.38 states per eV and atom at the Fermi level.", "The resistivity times λ is 14.6 × 10⁻¹⁶ Ω m² along a, 21.9 along c and 24.3 along b, with a harmonic mean of 19.3."]}, "run_times": {"this_property": ["r²SCAN single point with band energies, 5 runs (11 atoms, 240 k-points): from 16 s (bands at 79 k-points) to 36 s (bands at 456 k-points) on 16 vCPUs (AMD EPYC), summing to 2.3 min.", "BoltzTraP2, band interpolation and Boltzmann transport, 3 runs (11 atoms, 6 bands): from 3 s (79 irreducible k-points) to 5 s (456 irreducible k-points) on 4 vCPUs (Intel Xeon), summing to 12 s.", "Together these used 37 vCPU-minutes."]}}